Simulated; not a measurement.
{"film": "amorphous In–Ga oxide (In:Ga = 3:1)", "defect": "one added H", "method": "Plane-wave PAW DFT in VASP 6.6.1, with the potentials In_d, Ga_d_GW, Zn, O and H, at 450 eV, in a periodic amorphous cell of about 72 metal atoms, made self-consistent at the one k-point (¼, ¼, ¼). Each run begins with a rough one in PBEsol, which in a charged cell gives a BRMIX warning, as it starts from neutral atoms. Every run is a single point at a structure that r²SCAN relaxed in our DFT code, in a cell that a learned potential had quenched. A defect's structure is a minimum from a search about one site. It needn't be the lowest there, nor its charge the stable one. The cell has one defect for about 100 O, and a uniform background cancels any charge. Its O are matched to the perfect film's by the least movement, which also names any vacant site, and a distance from the defect is from the nearest of that site and its H. r²SCAN and LAK are meta-GGAs, and HSE06 is a screened hybrid. A shift is a core electron's binding energy, as XPS sees it, less its element's mean in the perfect cell. An initial-state shift has no hole, and is that of the depth of r²SCAN's 1s level, for the metals too. A shift with the hole comes from the cost in total energy of taking an electron from one atom's O 1s, In 3d, Ga 2p or Zn 2p shell and out of the cell, while the valence electrons relax, without spin, and the atoms and the other core electrons are held. That cost less the 1s level's depth is set against its mean over eight O, or two atoms of that metal, drawn at random from the perfect cell, and the difference is added to the initial-state shift. A defect's cell is aligned with the perfect one on the levels of the half of the atoms that lie furthest from the defect. The atoms described are any hydroxyl's O, the nearest metal to any H on metal and, where electrons are trapped, the nearby metal or pair of metals whose spheres gain most s electrons in r²SCAN. Beside an H, those must also match the metals that hold the electrons in our DFT code. If that leaves no O or no metal, the most changed one is added, which is that within 4 Å whose 1s level the defect moves most, up or down. In, Ga and Zn count as bonded to O within 2.65, 2.35 and 2.5 Å, and to H within 2.45, 2.2 and 2.25, and H to O within 1.3.", "film's_making": "The film is modelled by 8 cubic, periodic and stoichiometric cells of 180 atoms, with no surface and no hydrogen of their own. A learned potential cooled each from a melt, at 10 K/ps from 1,900 to 700 K, at no pressure. r²SCAN relaxed the cells to zero pressure, though a cube keeps a shear stress of about 1 GPa, and aged them: it put a vacancy (neutral, and +2) or a proton at each O, or a hydride beside each metal atom, relaxed, undid that and relaxed again, and kept any form that was over 0.04 eV lower with no O–O or metal–metal bond. A wider search can still find lower ones. A sputtered or ALD film isn't made so, and its structure may differ.", "known_errors": "An initial-state shift can have the wrong sign beside a defect: in our first 450 or so defects, r²SCAN's hole added 0.4 to 1.0 eV at a hydroxyl, and took 0.3 to 1.0 eV from a metal with trapped electrons, 0.2 ± 0.1 from a hydride's metal and 0.1 ± 0.2 from an O beside a vacancy. Beside a charged defect that was alone, with no free carriers, the shifts would be roughly 0.2 eV higher for each positive charge and lower for each negative one, which can be 100% of them, and that isn't added. The few drawn atoms leave the zero of the shifts with a hole unsure by about 0.04 eV, or 8% of a shift of 0.5 eV. In five defects' cells, a cutoff of 600 eV or four k-points moved r²SCAN's shifts by at most 0.01 eV, or 2% of their mean size. Between gases, such shifts were within about 5% of those of PySCF with all electrons, though each metal had only two or three gases. No larger cell was tried, and no second code has repeated a film.", "lab_check": "Against hydroxyls' measured O 1s shifts in eight crystalline hydroxides and oxyhydroxides, r²SCAN's were 14% (0.16 eV) off on average, mostly too small, which passes our bar of 25%. LAK's and HSE06's were 12% off. In amorphous InGaZnO₄, ZnGa₂O₄ and ZnAl₂O₄, seven separations of O 1s from a metal's line, less the same in that metal's own oxide, were 92% (0.23 eV) off in r²SCAN, which misses that bar, though the sources themselves scatter by 0.1 to 0.3 eV. The shifts of metal–metal bonds in GaSe and InSe had the right sign and were 33% too small, but are too few for a test. No shift at a vacancy or a hydride was checked.", "series": "XPS shifts: added H atoms in amorphous In–Ga oxide (In:Ga = 3:1)", "cell": {"name": "cell 1, site 87", "atoms_with_no_defect": "In54 Ga18 O108", "side_Å": 13.27, "film's_density_g/cm³": 6.51}, "charge": "+1", "hydrogen_is": "a hydroxyl", "atoms_within_4_Å_of_the_defect_or_described_below,_by_their_numbers_in_this_cell,_xyz_in_Å": "H 180: 0.00 0.00 0.00; O 85: -0.32 0.02 0.92; O 86: 1.25 -0.07 -1.85; In 1: -0.90 -2.10 1.05; O 87: -1.84 -1.54 -1.05; In 38: -1.48 1.96 1.03; O 72: 0.50 2.61 0.30; O 94: 2.54 0.22 0.87; In 14: 2.07 1.59 -0.73; O 138: 0.91 -2.65 -0.04; In 5: 1.29 0.96 2.38; O 140: -2.35 1.54 -0.89; In 51: 2.67 -1.62 -0.67; Ga 68: -2.96 -0.13 -1.37; O 84: -0.70 1.27 3.24; O 107: -2.39 -1.49 2.43; Ga 54: 0.96 0.56 -3.57; In 49: -0.44 -2.19 -3.25", "about_this_form": ["The perfect film here is a lower form of the cell, to which the search for this defect led, though the drawn atoms are the first form's."], "atoms": [{"line": "O 1s of atom 85", "is": "a hydroxyl's O", "neighbours_(and_how_many_O_each_metal_has)": "In at 2.20 Å (6 O), In at 2.27 Å (6 O), In at 2.37 Å (5 O); H at 0.977 Å", "from_the_defect_Å": 0.98, "in_the_perfect_film": "In at 2.09 Å (6 O), In at 2.13 Å (5 O), In at 2.13 Å (5 O)", "moved_from_there_Å": 0.33, "initial-state_shift_in_r²SCAN_eV": 1.09, "of_which_the_change_from_the_perfect_film_eV": 1.55, "shift_with_the_hole_eV": {"r²SCAN": 1.74, "LAK": 1.88, "HSE06": 1.74}}, {"line": "In 3d of atom 5", "is": "the most changed metal within 4 Å", "neighbours": "O at 2.04, 2.09, 2.13, 2.19 and 2.37 Å; nearest metal In at 3.24 Å", "from_the_defect_Å": 2.88, "in_the_perfect_film": "O at 2.04, 2.13, 2.14, 2.16 and 2.22 Å; nearest metal In at 3.20 Å", "moved_from_there_Å": 0.09, "initial-state_shift_in_r²SCAN_eV": 0.33, "of_which_the_change_from_the_perfect_film_eV": 0.38, "shift_with_the_hole_eV": {"r²SCAN": 0.29, "LAK": 0.3, "HSE06": 0.32}}], "other_atoms_within_4_Å": {"columns": "the atom (and its neighbours), its distance from the defect in Å, its initial-state shift in r²SCAN, and the change in that from the perfect film, in eV", "rows": ["O 86 (In2Ga) 2.23 -0.03 0.15", "In 1 (6 O) 2.51 0.17 0.09", "O 87 (In2Ga) 2.62 0.18 -0.03", "In 38 (6 O, was 5 O) 2.66 0.35 0.37", "O 72 (In3) 2.67 0.20 0.19", "O 94 (In4) 2.69 -0.02 0.05", "In 14 (6 O, was 5 O) 2.71 -0.03 0.13", "O 138 (In4) 2.81 0.01 0.09", "O 140 (In2Ga) 2.94 -0.02 0.09", "In 51 (6 O) 3.20 0.20 0.12", "Ga 68 (4 O) 3.26 -0.06 -0.01", "O 84 (In3Ga, was In2Ga) 3.55 0.75 0.47", "O 107 (In2Ga, was In3Ga) 3.72 0.09 -0.33", "Ga 54 (4 O) 3.74 -0.01 0.03", "In 49 (4 O) 3.94 0.51 -0.04"]}, "initial-state_shifts_in_r²SCAN_of_the_cell's_107_O_other_than_a_hydroxyl's": {"mean_change_from_the_perfect_film_of_the_8_within_4_Å_eV": 0.09, "greatest_eV": {"here": 0.94, "at_the_same_sites_in_the_perfect_film": 0.95}, "number_over_+0.8_eV": {"here": 2, "at_the_same_sites_in_the_perfect_film": 2}}, "rough_addition_to_the_shifts_beside_the_defect_if_it_were_alone,_with_no_background_or_free_carriers,_as_a_point_charge_in_the_film's_calculated_static_permittivity_eV": 0.17, "mean_seconds_for_one_hole_on_16_vCPUs,_with_the_last_two_starting_from_r²SCAN's_orbitals": {"the start in PBEsol": 303, "r²SCAN": 432, "LAK": 602, "HSE06": 2522}, "run_times": ["r²SCAN ground state, with core levels and field gradients, in VASP, 2 runs (180 to 181 atoms): 748 to 853 s each on 16 vCPUs (Intel Xeon).", "single points with a core hole in r²SCAN, then LAK, then HSE06, in VASP, 2 runs (181 atoms): 3,577 to 4,145 s each on 16 vCPUs (AMD EPYC, Intel Xeon).", "LAK ground state, with core levels and field gradients, in VASP (181 atoms): 1,104 s on 16 vCPUs (AMD EPYC).", "HSE06 ground state, with core levels and field gradients, in VASP (181 atoms): 3,360 s on 16 vCPUs (AMD EPYC)."]}